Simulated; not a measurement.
{"formula": "LaBiOS2", "space_group": "P4/nmm", "property": "Seebeck coefficient against doping and temperature", "of": {"carriers": "electrons"}, "method": {"name": "Boltzmann equation at a constant relaxation time, on r²SCAN's bands with spin–orbit coupling and without rVV10", "program": "The DFT code and BoltzTraP2 26.3.1", "known_error": "In our tests on 18 doped crystals with gaps under 1 eV in r²SCAN, it missed 76 measured coefficients by 24 μV/K in the median, and nine in ten by under 100. Our checks add no k-points between the lines that a note describes, so a value can occasionally be off by several times what they show, above all where many bands cross near an edge, as in a supercell."}, "notes": ["The undoped values hang on the gap, and the coefficient above all on the assumption that electrons and holes have the same relaxation time. At 300 K they hold only for a perfect crystal, since a real one's defects can outnumber so few carriers.", "Each mass is that of one parabolic band with as many electrons and the same conductivity or Seebeck coefficient. Those are of the electrons alone, and count the undoped crystal's own among them.", "While one sign of carrier conducts, the coefficient depends on how the relaxation time changes with energy, and not on its length. The second set of values has scattering in proportion to the density of states, which in doped crystals missed measurements by more, nearly always falling short, and sometimes had the wrong sign.", "The highest power factor is sought among the dopings of 10¹⁷ to 10²¹ per cm³ that give the coefficient the carriers' own sign, and leave the Fermi level within 0.5 eV of the gap.", "Doping only moves the Fermi level in the static crystal's bands, which is crude at 10²¹ per cm³. Phonon drag and polarons are left out, and whether the crystal can be so doped or so heated isn't calculated.", "The remaining notes are on the crystal's structure and ground state.", "The ground state's two gaps alone don't show whether spin–orbit coupling has inverted the bands.", "Without spin–orbit coupling, the gap in r²SCAN+rVV10 of a compound of Pb, Bi or Po can be far wider than the real one, as it is in PbTe and Bi₂Te₃.", "With spin–orbit coupling a gap in r²SCAN+rVV10 is usually too narrow, unless the bands are inverted, so it needn't be nearer the real one than the gap without."], "caution": "Some of these results are doubtful; see the notes after them.", "values": {"net_doping_per_cm3": [1e+18, 1e+19, 1e+20, 1e+21], "seebeck_coefficient_microvolt_per_K": {"300 K": [-468, -270, -88, -19], "600 K": [-349, -331, -141, -39], "900 K": [-152, -269, -179, -61]}, "seebeck_coefficient_with_scattering_by_density_of_states_microvolt_per_K": {"300 K": [-465, -268, -84, -2], "600 K": [-391, -320, -123, -3], "900 K": [-224, -280, -150, -8]}, "seebeck_coefficient_by_axis_microvolt_per_K": {"a": {"300 K": [-468, -270, -88, -19], "600 K": [-350, -331, -141, -39], "900 K": [-154, -270, -179, -61]}, "c": {"300 K": [-403, -207, -48, -26], "600 K": [388, -230, -105, -67], "900 K": [594, 509, -102, -102]}}, "conductivity_over_relaxation_time_1e18_per_ohm_m_s": {"300 K": [0.15, 1.5, 13, 78], "600 K": [0.21, 1.4, 13, 78], "900 K": [1.1, 1.7, 12, 78]}, "conductivity_over_relaxation_time_by_axis_1e18_per_ohm_m_s": {"a": {"300 K": [0.23, 2.3, 20, 120], "600 K": [0.32, 2.0, 19, 120], "900 K": [1.7, 2.6, 18, 120]}, "c": {"300 K": [0.00016, 0.0014, 0.0065, 0.034], "600 K": [0.00042, 0.00087, 0.0058, 0.035], "900 K": [0.0068, 0.004, 0.0054, 0.038]}}, "undoped_seebeck_coefficient_microvolt_per_K": {"300 K": -201, "600 K": -135, "900 K": -128}, "undoped_seebeck_coefficient_with_scattering_by_density_of_states_microvolt_per_K": {"300 K": -383, "600 K": -241, "900 K": -208}, "undoped_seebeck_coefficient_by_axis_microvolt_per_K": {"a": {"300 K": -203, "600 K": -136, "900 K": -129}, "c": {"300 K": 730, "600 K": 548, "900 K": 596}}, "undoped_conductivity_over_relaxation_time_1e18_per_ohm_m_s": {"300 K": 0.00065, "600 K": 0.15, "900 K": 1.1}, "undoped_conductivity_over_relaxation_time_by_axis_1e18_per_ohm_m_s": {"a": {"300 K": 0.00098, "600 K": 0.23, "900 K": 1.7}, "c": {"300 K": 3.2e-06, "600 K": 0.00065, "900 K": 0.0074}}, "undoped_carriers_of_each_sign_per_cm3": {"300 K": 2600000000000000.0, "600 K": 7e+17, "900 K": 5.9e+18}, "fermi_level_above_the_conduction_band_bottom_eV": {"300 K": [-0.09, -0.03, 0.07, 0.47], "600 K": [-0.2, -0.1, 0.06, 0.47], "900 K": [-0.22, -0.16, 0.03, 0.45]}, "conductivity_mass_in_electron_masses": {"300 K": [0.18, 0.19, 0.21, 0.36], "600 K": [0.21, 0.21, 0.22, 0.36], "900 K": [0.23, 0.23, 0.24, 0.36]}, "seebeck_mass_in_electron_masses": {"300 K": [0.82, 0.8, 0.66, 0.62], "600 K": [0.68, 0.67, 0.6, 0.64], "900 K": [0.61, 0.61, 0.58, 0.69]}, "highest_power_factor_over_relaxation_time_1e10_W_per_m_K2_s": {"300 K": 14, "600 K": 26, "900 K": 38}, "doping_at_that_power_factor_per_cm3": {"300 K": 3e+19, "600 K": 7e+19, "900 K": 1e+20}, "seebeck_coefficient_at_that_power_factor_microvolt_per_K": {"300 K": -174, "600 K": -172, "900 K": -164}, "gap_of_these_bands_eV": 0.49}, "structure": {"origin_choice": 2, "cell": {"a": 4.031, "c": 13.976}, "sites": [["La", "2c", 0.25, 0.25, 0.0895], ["Bi", "2c", 0.25, 0.25, 0.6303], ["O", "2a", 0.75, 0.25, 0], ["S", "2c", 0.25, 0.25, 0.3902], ["S", "2c", 0.25, 0.25, 0.8084]], "relaxed_in": "r²SCAN+rVV10", "starting_structure": "a calculated one from the Materials Project"}, "ground_state": {"method": "r²SCAN+rVV10", "program": "dft", "energy_above_hull_meV_per_atom": 0, "magnetic_order": "none"}, "notes_on_the_results": {"notes": ["The undoped crystal's own electrons and holes change the coefficient by 10 μV/K or more up to 10¹⁸ per cm³ at 600 K and up to 10¹⁹ at 900 K, and the second set's often at heavier doping and lower temperature too. Those values hang on the gap, and on giving electrons and holes the same relaxation time. r²SCAN usually makes a gap too narrow. HSE06 gives these bands a gap of 0.68 eV.", "The bands have a gap of 0.49 eV, against a gap of 1.04 eV without spin–orbit coupling. r²SCAN puts empty f bands too low and filled ones too high, so these results would be unreliable if the narrow f bands of La lay near a band edge, which this calculation doesn't tell.", "The sums count the calculated bands' states within 1.2 eV of the band edges, with BoltzTraP2's limit on the Fermi function's argument (fd._FD_XMAX) set to 60. For the second set, our script finds the mean squared velocity at each energy in bins of 0.005 meV, on up to eight randomly shifted k-meshes.", "BoltzTraP2 interpolated the bands from 351 k-points that symmetry leaves distinct, and misses further points near the edges by about 1 meV. The crystal's lattice planes lie up to 14.0 Å apart, so each k-point near a band edge was put on a line of 12 across the zone, at right angles to those planes. As a check, the sums were repeated with lines of half as many, and with a Fourier series that is smoother from one line to the next, each time with other random shifts. That changes the given tables of Seebeck coefficients and conductivities by 3% or less, with a coefficient's size taken as at least 86 μV/K and at most 500.", "The values without an axis are for grains of all orientations side by side. It can conduct under 5% as well along c as it does at best, so the coefficient there is of little use, and a few carriers of the other sign can set it.", "The remaining notes are on the crystal's structure and ground state.", "Learned potentials relaxed some other structures of this formula and put them higher, and DFT didn't calculate them, so one may still be lower."]}, "run_times": {"this_property": ["r²SCAN single point, 2 runs (10 atoms): 9 s (36 k-points) and 12 s (243 k-points) on 4 vCPUs (AMD EPYC).", "r²SCAN single point with band energies, 5 runs (10 atoms, 36 k-points): from 8 s (bands at 7 k-points) to 15 s (bands at 41 k-points) on 4 vCPUs (AMD EPYC), summing to 51 s.", "r²SCAN+SOC single point with band energies, 4 runs (10 atoms, 36 k-points): from 14 s (bands at 48 k-points) to 25 s (bands at 126 k-points) on 16 vCPUs (AMD EPYC), summing to 76 s.", "r²SCAN+SOC single point with band energies (10 atoms, 36 k-points, bands at 101 k-points): 2.7 min on 4 vCPUs (Intel Xeon).", "BoltzTraP2, band interpolation and Boltzmann transport, 3 runs (10 atoms, 8 bands): from 21 s (351 irreducible k-points) to 35 s (276 irreducible k-points) on 4 vCPUs (AMD EPYC), summing to 88 s.", "Together these used 42 vCPU-minutes."]}}